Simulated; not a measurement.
{"formula": "C17H16N2", "space_group": "P-1", "property": "spin–orbit splittings at the band edges", "method": {"name": "r²SCAN with spin–orbit coupling", "program": "dft", "known_error": "In our tests on 11 semiconductors with no atom heavier than tellurium, r²SCAN's split-off energies were typically 5% under the measured ones (in Carrier and Wei, arXiv:cond-mat/0403409), while its gaps are usually too narrow, and its spin splittings have had only one test against measurement (Sakano et al., arXiv:1205.3005)."}, "notes": ["The bands, and so the gap, were made self-consistent with spin–orbit coupling, with no atom moved.", "The crystal has an inversion, which with time reversal keeps every level twofold, so no band's spins are split.", "Coordinates of k are in the reciprocal axes of the conventional cell.", "The remaining notes are on the crystal's structure and ground state.", "In a crystal of molecules, the gap in r²SCAN+rVV10 was typically 35 to 45% narrower than by G₀W₀ in our tests."], "structure": {"cell": {"a": 7.842, "b": 8.358, "c": 9.931, "alpha": 82.32, "beta": 89.11, "gamma": 79.53}, "sites": [["C", "2i", 0.0334, 0.3086, 0.4294], ["C", "2i", 0.0175, 0.754, 0.6836], ["C", "2i", 0.0449, 0.7225, 0.4459], ["C", "2i", 0.1475, 0.848, 0.6713], ["C", "2i", 0.1803, 0.2139, 0.9666], ["C", "2i", 0.1766, 0.8158, 0.4332], ["C", "2i", 0.1972, 0.3761, 0.9703], ["C", "2i", 0.2272, 0.8778, 0.5472], ["C", "2i", 0.2529, 0.9122, 0.0635], ["C", "2i", 0.2574, 0.8536, 0.3002], ["C", "2i", 0.2729, 0.0882, 0.0575], ["C", "2i", 0.3091, 0.4137, 0.0644], ["C", "2i", 0.3867, 0.1259, 0.152], ["C", "2i", 0.4061, 0.289, 0.1527], ["C", "2i", 0.4272, 0.2543, 0.6216], ["C", "2i", 0.4419, 0.8776, 0.3005], ["C", "2i", 0.4367, 0.4236, 0.6601], ["H", "2i", 0.0059, 0.6752, 0.357], ["H", "2i", 0.0454, 0.269, 0.2197], ["H", "2i", 0.0929, 0.1842, 0.8936], ["H", "2i", 0.1351, 0.3816, 0.42], ["H", "2i", 0.1238, 0.4732, 0.8994], ["H", "2i", 0.1869, 0.9009, 0.7569], ["H", "2i", 0.1715, 0.8971, 0.9796], ["H", "2i", 0.3268, 0.9532, 0.5389], ["H", "2i", 0.3223, 0.5402, 0.0673], ["H", "2i", 0.2998, 0.2226, 0.6435], ["H", "2i", 0.3355, 0.5173, 0.6078], ["H", "2i", 0.3805, 0.8334, 0.0564], ["H", "2i", 0.4188, 0.4244, 0.7693], ["H", "2i", 0.4379, 0.542, 0.3667], ["H", "2i", 0.4488, 0.2552, 0.5122], ["H", "2i", 0.4976, 0.3145, 0.2241], ["N", "2i", 0.1676, 0.8679, 0.1912], ["N", "2i", 0.4936, 0.0045, 0.2375]], "relaxed_in": "r²SCAN+rVV10", "starting_structure": "a measured one from the Crystallography Open Database"}, "values": {"r²SCAN_gap_without_the_coupling_eV": 2.63, "r²SCAN_gap_with_the_coupling_eV": 2.63, "valence_top_at": "zone-boundary point k = (0.5, 0, −0.5)", "conduction_bottom_at": "zone-boundary point k = (0.5, 0, 0)", "valence_spin_splitting_meV": 0, "valence_spin_splitting_coefficient_α_eV_Å": 0, "conduction_spin_splitting_meV": 0, "conduction_spin_splitting_coefficient_α_eV_Å": 0}, "ground_state": {"method": "r²SCAN+rVV10", "program": "dft", "energy_above_hull_meV_per_atom": 181, "magnetic_order": "none"}, "notes_on_the_results": {"notes": ["Without the coupling, neither edge is a threefold level that lies clear of the other bands, so no split-off energy is given.", "The remaining notes are on the crystal's structure and ground state.", "Its volume ends 7% smaller than in the measured structure from which it began. The calculation leaves out thermal and zero-point expansion."]}, "run_times": {"this_property": ["r²SCAN single point, 2 runs (70 atoms): 6 s (18 k-points) and 14 s (64 k-points) on 16 vCPUs (AMD EPYC).", "r²SCAN single point with band energies, 2 runs (70 atoms, 18 k-points): 12 s (bands at 44 k-points) and 17 s (bands at 94 k-points) on 16 vCPUs (AMD EPYC).", "r²SCAN+SOC single point with band energies (70 atoms, 18 k-points, with a search for the band edges over many further k-points): 21 s on 16 vCPUs (AMD EPYC).", "Together these used 19 vCPU-minutes."]}}